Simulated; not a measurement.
{"formula": "KPb2YI8", "space_group": "P2/m", "property": "Bader charges", "method": {"name": "r²SCAN+rVV10, with Bader's analysis of the density", "program": "our DFT code", "known_error": "In our tests on over 100 crystals, our DFT code's and VASP's mean charges of an element differed by 0.01 e in the median, and by about 0.3 e at most, in perchlorates, where our DFT code's match a calculation with all the electrons."}, "notes": ["Sites are numbered by element in the order of the structure's list, and are given only where an element's atoms differ by 0.05 e or more.", "A Bader charge is not an oxidation state: in a salt it's usually smaller, and in an alloy it also counts how the atoms share the space.", "Our own script averages the atoms' charges, and gives any maximum of the density on a bond between two like atoms of a non-metal or metalloid to those atoms.", "The values leave out spin–orbit coupling.", "The remaining notes are on the crystal's structure and ground state.", "The gap of a halide in r²SCAN+rVV10 is typically 25 to 35% too narrow, by our tests.", "With spin–orbit coupling a gap in r²SCAN+rVV10 is usually too narrow, so it needn't be nearer the real one than the gap without."], "values": {"mean_charges_e": {"K": 0.82, "Pb": 1.05, "Y": 1.98, "I": -0.61}, "charges_of_unlike_sites_e": {"I1": -0.54, "I2": -0.61, "I3": -0.65}, "mean_basin_volumes_Å3": {"K": 21.6, "Pb": 27.4, "Y": 16.1, "I": 53.0}}, "structure": {"cell": {"a": 7.201, "b": 9.476, "c": 7.709, "beta": 90.81}, "sites": [["K", "1a", 0, 0, 0], ["Pb", "2l", 0.5, 0.25, 0.5], ["Y", "1b", 0, 0.5, 0], ["I", "2m", 0.256, 0, 0.6356], ["I", "2n", 0.228, 0.5, 0.6675], ["I", "4o", 0.2543, 0.2756, 0.1475]], "relaxed_in": "r²SCAN+rVV10", "starting_structure": "a calculated one from the Alexandria database"}, "ground_state": {"method": "r²SCAN+rVV10", "program": "our DFT code", "energy_above_hull_meV_per_atom": 55, "magnetic_order": "none"}, "run_times": {"this_property": ["Our DFT code, r²SCAN+rVV10 single point with Bader charges (12 atoms, 72 k-points): 22 s on 16 vCPUs (Intel Xeon)."]}}